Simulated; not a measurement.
{"formula": "CrTiCl6", "space_group": "C2/c", "property": "Bader charges", "method": {"name": "r²SCAN+U+rVV10 (U = 1 eV on Cr and 1.4 eV on Ti), with Bader's analysis of the density", "program": "our DFT code", "known_error": "In our tests on over 100 crystals, our DFT code's and VASP's mean charges of an element differed by 0.01 e in the median, and by about 0.3 e at most, in perchlorates, where our DFT code's match a calculation with all the electrons."}, "notes": ["A Bader charge is not an oxidation state: in a salt it's usually smaller, and in an alloy it also counts how the atoms share the space.", "Our own script averages the atoms' charges, and gives any maximum of the density on a bond between two like atoms of a non-metal or metalloid to those atoms.", "The remaining notes are on the crystal's structure and ground state.", "The crystal's structure is within 0.1 Å of space group P-31c.", "In our tests on five chlorides and bromides, the gap in r²SCAN with a U was up to 1.5 eV too narrow.", "r²SCAN+U+rVV10 can choose the wrong magnetic order, or give one to a crystal that really has none.", "With a U, an order of the d orbitals can distort a crystal far more than it really does."], "structure": {"cell": {"a": 6.099, "b": 10.564, "c": 11.6, "beta": 90.2}, "sites": [["Cr", "4e", 0, 0.0022, 0.25], ["Ti", "4e", 0, 0.6677, 0.25], ["Cl", "8f", 0.147, 0.1608, 0.8662], ["Cl", "8f", 0.1703, 0.1539, 0.3679], ["Cl", "8f", 0.1831, 0.4899, 0.8664]], "relaxed_in": "r²SCAN+U+rVV10 (U = 1 eV on Cr and 1.4 eV on Ti)", "starting_structure": "a calculated one, made by putting other elements into a structure from the Materials Project or the Crystallography Open Database and relaxing it with the learned potential PET-OMat"}, "values": {"mean_charges_e": {"Cr": 1.65, "Ti": 1.92, "Cl": -0.6}, "mean_basin_volumes_Å3": {"Cr": 9.1, "Ti": 9.4, "Cl": 28.0}}, "ground_state": {"method": "r²SCAN+U+rVV10", "program": "our DFT code", "energy_above_hull_meV_per_atom": 5, "magnetic_order": "antiferromagnetic"}, "notes_on_the_results": {"notes": ["The remaining notes are on the crystal's structure and ground state.", "The crystal's relaxation began in space group P-31c with 16 atoms in the primitive cell, and didn't keep that symmetry."]}, "run_times": {"this_property": ["Our DFT code, r²SCAN+U+rVV10 single point with Bader charges (32 atoms, 64 k-points, spin-polarised): 99 s on 16 vCPUs (Intel Xeon)."]}}